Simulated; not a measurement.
{"formula": "Ca2PtH4", "space_group": "Pmmn", "property": "elastic stiffness", "method": {"name": "r²SCAN, from the stresses under strains of about 1% with the atoms relaxed, at 0 K", "program": "dft", "known_error": "In our tests of r²SCAN on semiconductors and insulators without moments, the bulk modulus was typically 6% from the measured one (167 crystals), and the shear modulus 4%, mostly too high (57)."}, "notes": ["The constants are the independent ones, in Voigt's notation, with x along a and y in the plane of a and b.", "The first three moduli are a polycrystal's, as Hill's means of Reuss's and Voigt's bounds, and they give the sound speeds and the Debye temperature. The hydrostatic bulk modulus is a single crystal's, in the limit of zero pressure. The minimum conductivity is Cahill's estimate of what vibrations alone would carry in the same solid fully disordered, at high temperature, and isn't the crystal's.", "An elastically stable crystal can still have unstable vibrations.", "The values leave out spin–orbit coupling.", "The remaining notes are on the crystal's structure and ground state.", "The gap in r²SCAN is typically 20 to 30% too narrow, by our tests."], "structure": {"origin_choice": 2, "cell": {"a": 5.157, "b": 7.053, "c": 5.201}, "sites": [["Ca", "4e", 0.25, 0.5008, 0.2491], ["Pt", "2a", 0.25, 0.25, 0.7584], ["H", "4e", 0.25, 0.0174, 0.719], ["H", "4f", 0.4991, 0.25, 0.9919]], "relaxed_in": "r²SCAN", "starting_structure": "a calculated one from the Alexandria database"}, "values": {"bulk_modulus_GPa": 49.3, "shear_modulus_GPa": 33.1, "young_modulus_GPa": 81.2, "poisson_ratio": 0.23, "elastically_stable": true, "elastic_constants_GPa": {"C11": 107, "C12": 16.9, "C13": 33.6, "C22": 102, "C23": 17.9, "C33": 99.2, "C44": 21.1, "C55": 41.1, "C66": 29.5}, "density_g_per_cm3": 4.9, "hydrostatic_bulk_modulus_GPa": 49.1, "bulk_modulus_bounds_GPa": [49.1, 49.5], "shear_modulus_bounds_GPa": [31.9, 34.3], "universal_anisotropy_index": 0.38, "bulk_over_shear_modulus": 1.49, "young_moduli_along_x_y_z_GPa": [94.4, 97.6, 87.1], "linear_compressibilities_along_x_y_z_per_TPa": [6.05, 7.63, 6.65], "longitudinal_sound_speed_km_per_s": 4.37, "transverse_sound_speed_km_per_s": 2.6, "mean_sound_speed_km_per_s": 2.88, "debye_temperature_K": 360, "minimum_lattice_thermal_conductivity_W_per_m_K": 0.94}, "ground_state": {"method": "r²SCAN", "program": "dft", "energy_above_hull_meV_per_atom": 16, "magnetic_order": "none"}, "run_times": {"this_property": ["r²SCAN relaxation in a fixed cell for the elastic constants, 7 runs (14 atoms, 96 k-points): from 7 s (4 steps) to 19 s (2 steps) on 16 vCPUs (Intel Xeon), summing to 90 s."]}}